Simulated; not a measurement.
{"title": "The residual resistivity of TiN (rock salt) with Cu on sites of Ti, 12.0 for each 100 of all its sites, which is 24% of its Ti sites", "composition, at.%": {"Ti": 38.0, "N": 50.0, "Cu": 12.0}, "the perfect crystal": "TiN (rock salt), Fm-3m (225)", "series": ["The residual resistivity of TiN (rock salt) with Cu on sites of Ti", "The residual resistivity of TiN (rock salt) with defects, about 12 for each 100 of all the crystal's sites", "The residual resistivity of nitrides with Cu on sites of the other element, about 12 for each 100 of all the crystal's sites"], "method": "The Kubo–Greenwood formula, summed by our own script on the levels and velocities of plane-wave PAW DFT in VASP 6.6.1, in r²SCAN, PBEsol and LDA, all on structures that PBEsol relaxed at 520 eV on 2×2×2 k-points. Each method has one self-consistent run on each cell, on 8 other inequivalent k-points, at 400 eV, with a Gaussian smearing of 0.1 eV and the PBE PAW datasets N, Ti_pv and Cu. The runs have no spin, and no moments were tried. A periodic cell conducts perfectly by itself, so each one's conductivity, as a mean over directions, was summed with an added scattering rate η of 0.1 to 0.5 eV (a Lorentzian's half width), and fitted to 1/(ρ + aη) + cη. The result is the cells' mean ρ, and the extrapolation is our own. The atoms are at rest, so it leaves out phonons, as well as grain boundaries, surfaces, spin–orbit coupling and localisation beyond the cell.", "structures found by": "Three supercells of different shapes each had 104 Ti and 104 N sites. In each, 25 random Ti atoms were replaced by Cu. Each cell was shaken and relaxed on the learned potential PET-MAD, and PBEsol then relaxed its atoms and its cell. The disorder is frozen in, and wasn't annealed. We didn't calculate whether the crystal would hold so much, or would hold it in this form, so a real film may instead have other defects, clusters or a second phase.", "our tests": "We compared about 680 of our results with about 3 defects for each 100 sites, in PBEsol, with the dilute limit by another method and program, which they needn't match exactly. In hosts with ample carriers, about 530 defects with no spin gave a median of 0.99 times that limit, with four fifths between 0.78 and 1.22 times, and all between 0.3 and 2.5. Another 70 weak scatterers, whose limit is under 5 µΩ·cm, gave 0.8 to 2.3 times, and 34 that were run with spin 0.2 to 1.9. In semimetals and other hosts with few carriers, 46 gave 0.1 to 3.3 times. That leaves out the cases that we call unresolved and ten whose guests lay in another place, and no larger amount was compared. The functionals share these errors, so their spread is no bound on them.", "lab check": "This method narrowly passed its lab check on crystals. r²SCAN (or PBEsol, for three with moments) was off by a factor of 1.32 on average, where our limit for passing is 1.35, against the measured residual resistivities of 21 crystals with 2 to 26% of vacancies or solutes. It gave 0.6 to 1.3 times the measured value, but 3.5 times for one nitride whose perfect crystal is unstable. It put in the right order all ten pairs that differ only in amount, and whose measured values differ by over 20%. None had interstitials or exchanged atoms, and none was of NiAl, TiN, Ru, Mo, Rh or Ir.", "results": {"r²SCAN": {"the residual resistivity, in µΩ·cm": 257, "the same from each cell alone, µΩ·cm": [312, 240, 219], "the same from η of 0.2 to 0.6 eV, µΩ·cm": 254, "the same for the perfect crystal, which should give zero, µΩ·cm": 0.2, "states at the Fermi level, per eV and atom": 0.24, "the perfect crystal's states there": 0.41}, "PBEsol": {"the residual resistivity, in µΩ·cm": 237, "the same from each cell alone, µΩ·cm": [288, 221, 201], "the same from η of 0.2 to 0.6 eV, µΩ·cm": 235, "the same for the perfect crystal, which should give zero, µΩ·cm": 0.2, "states at the Fermi level, per eV and atom": 0.26, "the perfect crystal's states there": 0.42}, "LDA": {"the residual resistivity, in µΩ·cm": 236, "the same from each cell alone, µΩ·cm": [288, 220, 200], "the same from η of 0.2 to 0.6 eV, µΩ·cm": 234, "the same for the perfect crystal, which should give zero, µΩ·cm": 0.2, "states at the Fermi level, per eV and atom": 0.27, "the perfect crystal's states there": 0.42}}, "the methods' range, as % of their mean": 9, "the resistivity over the number of defects for each 100 of all the sites, µΩ·cm": {"r²SCAN": 21, "PBEsol": 20, "LDA": 20}, "each element's rough share of the states at the Fermi level within the atoms' spheres, in r²SCAN, %": {"Ti": 70, "N": 15, "Cu": 15}, "the relaxed cells, in PBEsol": {"density, g/cm³": 5.74, "the perfect crystal's density, g/cm³": 5.51, "swelling over the perfect crystal with as many sites, % by volume (unsure by 0.5 points or more)": 1.8, "the largest principal strain of any cell against the perfect crystal, at equal volumes, % (unsure by up to 2 points)": 1.2, "rms move of the atoms from their sites, Å": 0.19, "shortest and typical distance from an atom of the first element to the nearest of the second, Å": {"Cu–Cu": [2.51, 2.69], "Cu–Ti": [2.53, 2.71], "Cu–N": [1.86, 1.98], "Ti–Ti": [2.88, 2.93], "Ti–N": [1.85, 2.02], "N–N": [2.67, 2.83]}}, "the first cell": {"vectors, Å": [[6.348, -8.435, 6.395], [-10.555, -6.314, -0.009], [4.22, -6.324, -10.643]], "atoms, Å": [["N", -1.95, -16.8, -4.09], ["N", -2.1, -8.46, -8.53], ["N", 6.37, -14.9, -2.0], ["N", 8.56, -12.67, -2.03], ["N", 0.04, -16.85, -2.14], ["N", 2.18, -10.69, -6.39], ["N", 4.27, -8.39, -6.35], ["N", -4.23, -12.67, -6.35], ["N", 0.09, -14.76, -4.27], ["N", 2.0, -12.66, -4.4], ["N", 4.09, -10.43, -4.25], ["N", -4.36, -14.61, -4.21], ["N", 2.1, -14.84, -2.31], ["N", 4.38, -12.65, -2.27], ["N", 6.33, -10.39, -2.03], ["N", -2.11, -14.72, -2.05], ["N", -4.22, -8.4, -6.39], ["N", 4.36, -14.87, -0.17], ["N", 6.42, -12.68, 0.16], ["N", -2.14, -16.84, -0.03], ["N", -2.11, -10.54, -6.55], ["N", -0.06, -8.38, -6.33], ["N", 2.14, -6.21, -6.54], ["N", -6.41, -10.52, -6.38], ["N", -2.11, -12.54, -4.22], ["N", 0.11, -10.58, -4.06], ["N", 2.1, -8.54, -4.12], ["N", 4.23, -6.26, -4.23], ["N", -4.38, -10.49, -4.1], ["N", -0.1, -12.67, -2.21], ["N", 2.15, -10.53, -2.09], ["N", 4.21, -8.41, -2.13], ["N", -4.26, -12.6, -2.11], ["N", -0.11, -14.84, -0.01], ["N", 2.3, -12.61, 0.23], ["N", 4.25, -10.49, -0.01], ["N", -4.24, -14.73, 0.0], ["N", -4.34, -6.37, -4.11], ["N", 4.27, -12.61, 2.3], ["N", 6.31, -10.52, 2.03], ["N", -2.12, -14.74, 2.13], ["N", -2.1, -8.46, -4.22], ["N", 0.03, -6.34, -4.22], ["N", 2.1, -4.11, -4.23], ["N", -6.36, -8.41, -4.41], ["N", -2.08, -10.54, -1.99], ["N", 0.04, -8.45, -2.1], ["N", 2.13, -6.33, -2.03], ["N", -6.35, -10.56, -2.2], ["N", -2.2, -12.63, 0.02], ["N", 0.05, -10.51, 0.03], ["N", 2.14, -8.44, 0.0], ["N", 4.22, -6.38, 0.0], ["N", -4.11, -10.54, 0.02], ["N", 0.01, -12.66, 2.16], ["N", 2.15, -10.57, 2.06], ["N", 4.22, -8.47, 2.12], ["N", -4.24, -12.63, 2.13], ["N", -6.38, -6.42, -2.26], ["N", -4.08, -4.43, -2.09], ["N", 4.2, -10.57, 4.26], ["N", -4.24, -14.67, 4.24], ["N", -4.11, -8.45, -2.11], ["N", -2.03, -6.38, -2.0], ["N", 0.0, -4.29, -2.12], ["N", -8.52, -8.41, -2.28], ["N", -2.06, -8.46, 0.02], ["N", 0.04, -6.32, 0.01], ["N", 1.96, -4.26, -0.14], ["N", -6.19, -8.38, 0.15], ["N", -2.07, -10.55, 2.15], ["N", 0.05, -8.44, 2.13], ["N", 2.12, -6.35, 2.07], ["N", -6.2, -10.54, 2.14], ["N", -2.21, -12.66, 4.25], ["N", -0.01, -10.43, 4.24], ["N", 2.12, -8.27, 4.11], ["N", 4.24, -6.43, 4.11], ["N", 0.09, -16.86, -6.39], ["N", -6.32, -4.17, 0.04], ["N", 6.33, -17.06, -4.1], ["N", 8.54, -14.88, -4.29], ["N", 0.07, -18.97, -4.27], ["N", -4.12, -6.38, 0.04], ["N", -2.11, -4.26, 0.02], ["N", -0.12, -2.12, 0.17], ["N", -8.56, -6.28, -0.01], ["N", -4.21, -8.45, 2.16], ["N", -2.09, -6.36, 2.14], ["N", -0.09, -4.19, 2.14], ["N", -4.25, -14.67, -8.35], ["N", 2.14, -14.76, -6.4], ["N", 4.25, -12.63, -6.47], ["N", 6.24, -10.51, -6.32], ["N", -2.09, -14.67, -6.44], ["N", 2.16, -16.89, -4.28], ["N", 4.2, -14.9, -4.31], ["N", 6.45, -12.61, -4.34], ["N", -2.11, -12.67, -8.43], ["N", 0.0, -10.61, -8.59], ["N", 2.08, -8.44, -8.56], ["N", 4.23, -6.32, -8.52], ["N", -4.22, -10.54, -8.68], ["N", -0.01, -12.74, -6.41], ["Ti", 6.4, -12.55, -6.19], ["Ti", 2.23, -18.99, -4.38], ["Ti", 4.32, -16.86, -4.29], ["Ti", -0.05, -12.67, -8.5], ["Ti", 2.04, -10.59, -8.49], ["Ti", 4.2, -8.43, -8.46], ["Ti", -0.13, -14.82, -6.36], ["Ti", 2.07, -12.68, -6.43], ["Ti", 4.22, -10.5, -6.36], ["Ti", -0.05, -16.86, -4.26], ["Ti", 2.18, -14.7, -4.28], ["Ti", 0.02, -18.97, -2.18], ["Ti", 2.19, -16.87, -2.1], ["Ti", 4.38, -14.59, -2.15], ["Ti", -4.18, -12.62, -8.53], ["Ti", -2.08, -10.61, -8.53], ["Ti", -0.01, -8.52, -8.41], ["Ti", 2.06, -6.3, -8.48], ["Ti", -4.15, -14.82, -6.32], ["Ti", -2.12, -12.51, -6.31], ["Ti", 4.23, -6.3, -6.34], ["Ti", -0.08, -12.66, -4.27], ["Ti", 2.09, -10.61, -4.32], ["Ti", 4.13, -8.36, -4.28], ["Ti", -2.11, -16.8, -2.2], ["Ti", 0.0, -14.73, -2.15], ["Ti", 4.23, -10.69, -2.25], ["Ti", 0.12, -16.84, -0.04], ["Ti", 6.28, -10.6, -0.02], ["Ti", -2.17, -8.47, -6.32], ["Ti", -0.04, -6.3, -6.31], ["Ti", 2.07, -4.18, -6.41], ["Ti", -4.18, -12.54, -4.26], ["Ti", -0.03, -8.39, -4.25], ["Ti", -4.23, -14.7, -2.16], ["Ti", -2.13, -12.61, -2.14], ["Ti", 0.01, -10.61, -2.09], ["Ti", 2.13, -8.42, -2.11], ["Ti", 4.18, -6.26, -2.16], ["Ti", -2.15, -14.7, 0.04], ["Ti", 2.15, -10.76, -0.03], ["Ti", 4.21, -8.45, 0.0], ["Ti", -2.12, -16.8, 2.09], ["Ti", 0.01, -14.74, 2.07], ["Ti", 2.09, -12.69, 2.19], ["Ti", 4.23, -10.61, 2.24], ["Ti", -6.37, -10.5, -4.28], ["Ti", -4.21, -8.41, -4.27], ["Ti", -0.01, -4.27, -4.19], ["Ti", -4.23, -10.5, -2.07], ["Ti", -2.05, -8.43, -2.18], ["Ti", 0.05, -6.36, -2.15], ["Ti", 2.11, -4.06, -2.16], ["Ti", -4.28, -12.57, 0.0], ["Ti", -2.01, -10.58, 0.07], ["Ti", 0.07, -8.41, 0.01], ["Ti", 2.13, -6.22, 0.01], ["Ti", -4.27, -14.76, 2.13], ["Ti", -2.04, -12.66, 2.16], ["Ti", 0.04, -10.62, 2.13], ["Ti", 2.14, -8.51, 2.09], ["Ti", 4.17, -6.16, 2.11], ["Ti", -2.08, -14.84, 4.2], ["Ti", 4.2, -8.48, 4.27], ["Ti", -4.44, -6.45, -2.09], ["Ti", -2.1, -4.31, -2.1], ["Ti", -4.27, -8.47, 0.02], ["Ti", -2.06, -6.37, 0.04], ["Ti", 0.03, -4.18, 0.03], ["Ti", -4.2, -10.54, 2.14], ["Ti", -2.04, -8.43, 2.15], ["Ti", 0.1, -6.27, 2.11], ["Ti", -4.31, -12.58, 4.28], ["Ti", -2.03, -10.55, 4.24], ["Ti", 0.13, -8.4, 4.24], ["Ti", -4.25, -4.33, -0.07], ["Ti", -2.19, -2.14, -0.05], ["Ti", 6.34, -8.45, 6.36], ["Ti", -6.37, -8.47, 2.05], ["Cu", 6.58, -14.59, -3.96], ["Cu", 8.5, -12.53, -4.48], ["Cu", -2.31, -16.7, -6.06], ["Cu", 4.41, -12.93, -4.36], ["Cu", 6.13, -10.54, -4.25], ["Cu", 6.59, -12.34, -2.36], ["Cu", -0.16, -10.44, -5.97], ["Cu", 1.98, -8.74, -6.49], ["Cu", -2.35, -14.65, -4.31], ["Cu", 2.36, -12.61, -2.38], ["Cu", 2.37, -14.52, -0.41], ["Cu", 4.4, -12.57, -0.22], ["Cu", -4.3, -10.49, -6.66], ["Cu", -2.44, -10.47, -4.54], ["Cu", 2.04, -6.62, -4.64], ["Cu", 0.42, -12.9, -0.28], ["Cu", -2.42, -6.12, -4.64], ["Cu", 0.37, -12.4, 4.26], ["Cu", 2.13, -10.15, 4.66], ["Cu", -6.56, -8.49, -1.82], ["Cu", 0.02, -2.07, -1.81], ["Cu", -6.63, -10.45, 0.1], ["Cu", 2.32, -4.19, 2.31], ["Cu", -8.39, -8.54, 0.29], ["Cu", -6.59, -6.23, -0.28]]}, "run_times": ["relaxations with the learned potential PET-MAD, and not DFT, 4 runs (208 atoms): 31 to 57 s each on 4 vCPUs (AMD EPYC).", "PBEsol relaxation, in VASP, 9 runs (208 atoms): 882 to 9,668 s each on 32 vCPUs (AMD EPYC, Intel Xeon).", "r²SCAN single point with optical matrix elements, in VASP, 6 runs (208 atoms): 2,061 to 3,892 s each on 32 vCPUs (AMD EPYC, Intel Xeon).", "PBEsol single point with optical matrix elements, in VASP, 6 runs (208 atoms): 1,617 to 2,869 s each on 32 vCPUs (AMD EPYC, Intel Xeon).", "LDA single point with optical matrix elements, in VASP, 6 runs (208 atoms): 1,536 to 3,317 s each on 32 vCPUs (AMD EPYC)."]}